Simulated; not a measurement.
{"formula": "CaFe3Si2O8(OH)", "space_group": "P2_1/c", "property": "effective masses", "method": {"name": "r²SCAN+U without spin–orbit coupling or phonons, as the bare bands' conductivity masses, averaged over each edge's carriers at 300 K", "program": "The DFT code and BoltzTraP2 26.3.1"}, "notes": ["A carrier's mass is the harmonic mean over directions.", "The distance to the next band is the least at one k-point, among the states within 0.1 eV of the edge.", "The moments are held in their order, which a real crystal may have lost at 300 K. Another order, even of nearly the same energy, can halve or double a heavy mass.", "Values are capped at 50 mₑ. A heavier mass is only rough, and the interpolation's noise can make it far too light.", "These masses can depend strongly on the U, and with the same U two codes differed by a quarter in one of our tests. Real carriers in such a crystal may hop as small polarons, which are left out.", "Coordinates of k are in the reciprocal axes of the conventional cell.", "The remaining notes are on the crystal's structure and ground state.", "In our tests on oxides, the gap in r²SCAN with a U missed measured ones by 0.5 eV on average, and was about as often too wide as too narrow.", "r²SCAN+U can choose the wrong magnetic order, or give one to a crystal that really has none."], "caution": "Some of these results are doubtful; see the notes after them.", "structure": {"cell": {"a": 5.885, "b": 8.797, "c": 13.022, "beta": 90.4}, "sites": [["Ca", "4e", 0.2454, 0.1299, 0.1879], ["Fe", "4e", 0.005, 0.5486, 0.8898], ["Fe", "4e", 0.2486, 0.2415, 0.9421], ["Fe", "4e", 0.4928, 0.5531, 0.8895], ["H", "4e", 0.2585, 0.0671, 0.7732], ["Si", "4e", 0.2485, 0.6308, 0.4592], ["Si", "4e", 0.253, 0.7274, 0.6793], ["O", "4e", 0.0171, 0.7279, 0.4363], ["O", "4e", 0.0204, 0.6722, 0.1713], ["O", "4e", 0.2453, 0.0279, 0.8991], ["O", "4e", 0.2542, 0.6011, 0.5846], ["O", "4e", 0.2582, 0.609, 0.7771], ["O", "4e", 0.26, 0.1103, 0.7033], ["O", "4e", 0.2699, 0.0314, 0.4902], ["O", "4e", 0.4813, 0.6676, 0.1707], ["O", "4e", 0.4812, 0.7257, 0.4338]], "relaxed_in": "r²SCAN+U (U = 2.5 eV on Fe)", "starting_structure": "a measured one from the Crystallography Open Database"}, "values": {"electron_mass_mₑ": 11, "electron_masses_by_direction_mₑ": {"along a": 3.9, "along c": "over 50", "along b": "over 50"}, "electron_density_of_states_mass_mₑ": 11, "effective_density_of_conduction_states_at_300_K_per_cm3": 9.8e+20, "conduction_bottom_at": "zone-boundary point k = (0.5, 0, 0)", "distance_to_the_next_conduction_band_of_its_spin_eV": 0.0, "hole_mass_mₑ": 6.9, "hole_masses_by_direction_mₑ": {"along a": 2.3, "along c": "over 50", "along b": "over 50"}, "hole_density_of_states_mass_mₑ": 12, "effective_density_of_valence_states_at_300_K_per_cm3": 1.1e+21, "valence_top_at": "zone-boundary point k = (0.5, 0.5, 0)", "distance_to_the_next_valence_band_of_its_spin_eV": 0.0}, "ground_state": {"method": "r²SCAN+U", "program": "dft", "energy_above_hull_meV_per_atom": 0, "magnetic_order": "antiferromagnetic"}, "notes_on_the_results": {"notes": ["Electrons, whose edge lies at the zone-boundary point k = (0.5, 0, 0): 3.86 mₑ along a, 100 along c and 6900 along b, with a harmonic mean of 11.1. Their density-of-states mass, with all bands and valleys, is 11.5 mₑ. At the edge's own wavevector, the next band of its spin lies 0.02 eV higher. Among the states within 0.1 eV of the edge, that vertical distance falls to zero.", "The valence band comes within 0.02 eV of its top at the zone-boundary point k = (0.5, 0, 0) too.", "Holes, whose edge lies at the zone-boundary point k = (0.5, 0.5, 0): 2.31 mₑ along a, 850 along c and 51000 along b, with a harmonic mean of 6.90. Their band comes within 0.02 eV of that edge at the zone-boundary point k = (0.5, 0, 0), where the gap counts as direct. Their density-of-states mass, with all bands and valleys, is 12.3 mₑ. At the edge's own wavevector, the next band of its spin lies 0.01 eV lower. Among the states within 0.1 eV of the edge, that vertical distance falls to zero.", "The remaining notes are on the crystal's structure and ground state.", "The lowest calculated mixture of competing phases rests on the fitted energy of Fe, with which that metal's compounds are usually off by 0.1 eV for each of its atoms, and seldom by over 0.3. Alloys and other metal-rich compounds of Fe are left out in r²SCAN+U, and one of them might lower the mixture."], "on_the_method": {"known_error": "We have no test on magnets or on bands as narrow as its electrons' and holes', whose masses depend strongly on the functional and the U, and whose real carriers often hop as small polarons."}}, "run_times": {"this_property": ["r²SCAN+U single point with band energies, 7 runs (64 atoms, 60 k-points, spin-polarised): from 3.3 min (bands at 119 k-points) to 17 min (bands at 160 k-points) on 16 vCPUs, summing to 59 min.", "BoltzTraP2, band interpolation and Boltzmann transport (64 atoms, 20 bands, 120 irreducible k-points): 8 s on 4 vCPUs (Intel Xeon).", "Together these used 16 vCPU-hours."]}}